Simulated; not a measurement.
{"formula": "PuAgAsO", "space_group": "P4/nmm", "property": "relaxed structure and formation energy", "method": {"name": "r²SCAN", "program": "dft", "known_error": "On compounds of Pa to Cm in our tests, with or without rVV10, it missed over 50 measured formation enthalpies by 0.07 to 0.08 eV per atom and 147 volumes by 2.2% on average."}, "notes": ["The values with spin–orbit coupling rest on a further run, with no atom moved and the spins started along c. All the others leave it out. With Pa to Cm we haven't tested the coupling's effect on the formation energy against measurement, and it can differ much between functionals and between programs.", "The hull is built from a list of measured and predicted phases of these elements, in the same method. Most of those were relaxed by a learned potential and then loosely by DFT, which in a few left the potential's cell as it was.", "In our tests the cohesive energies of 22 transition metals missed by 0.4 eV per atom on average, and a compound carries its elements' errors in proportion.", "In our tests the cohesive energies of Th to Cm missed by up to 1 eV per atom.", "The density takes Pu's mass number as 244.", "The states at the Fermi level are averaged over about 0.1 eV.", "Our list of phases has no other structure of this formula, so none was compared.", "A partly filled 5f shell has several states in r²SCAN, and a calculation can end in one that is up to 0.1 eV per atom above the lowest, with another gap and another ranking of the magnetic orders. In our tests, r²SCAN's volumes for metals with moments on plutonium ran from 6% too small to 10% too large.", "The moments on plutonium are the spins alone, without the orbital moment, which opposes the spin and is usually as large or larger. The real moments on plutonium, and their order, may be quite different, and in many such metals they vanish. With five 5f electrons plutonium's real moment is about 1 μB at most, and with six it is zero, so a larger spin here doesn't mean a larger real moment.", "Plutonium has no stable isotope, so this crystal is radioactive.", "DFT can miss strong correlation in the 5f bands of plutonium, so the real states at the Fermi level may be quite different.", "r²SCAN can give a metal moments that are too large, or that the real one lacks, and can choose the wrong order."], "caution": "Some of these results are doubtful; see the notes after them.", "values": {"formation_energy_eV_per_atom": -1.696, "energy_above_hull_meV_per_atom": 35, "cohesive_energy_eV_per_atom": 4.65, "band_gap_eV": 0.0, "states_at_fermi_level_per_eV_per_atom": 0.38, "unenhanced_sommerfeld_coefficient_mJ_per_K2_per_mol_of_atoms": 0.91, "density_g_per_cm3": 10.4, "volume_Å3_per_atom": 17.68, "magnetic_order": "antiferromagnetic", "kind_of_order_is_decided_in_this_method": false, "net_moment_μB_per_formula_unit": 0.0, "formation_energy_with_spin_orbit_eV_per_atom": -1.702, "band_gap_with_spin_orbit_eV": 0.0, "states_at_fermi_level_with_spin_orbit_per_eV_per_atom": 0.5, "dimensions_of_bonding": 3, "is_polar": false, "nearest_neighbours_Å": {"Pu–O": 2.33, "Ag–As": 2.71}, "neighbours": {"Pu": "4 O at 2.33 Å and 4 As at 3.15 Å [1 more As at 3.89 Å]", "Ag": "4 As at 2.71 Å and 4 Ag at 2.80 Å [AgAs₄ tetrahedron, angles 94 to 118°]", "As": "4 Ag at 2.71 Å and 4 Pu at 3.15 Å", "O": "4 Pu at 2.33 Å"}, "shortest_distances_of_other_pairs_Å": {"Pu–Pu": 3.73, "Pu–Ag": 3.83}, "lowest_mixture_of_other_formulas": [{"formula": "PuAsO", "space_group": "I4/mmm", "share_of_atoms": 0.75, "formation_energy_eV_per_atom": -2.307, "structure_is_from": "Alexandria"}, {"formula": "Ag", "share_of_atoms": 0.25}], "energy_above_that_mixture_meV_per_atom": 35}, "structure": {"origin_choice": 2, "cell": {"a": 3.961, "c": 9.014}, "sites": [["Pu", "2c", 0.25, 0.25, 0.3636], ["Ag", "2a", 0.75, 0.25, 0], ["As", "2c", 0.25, 0.25, 0.7952], ["O", "2b", 0.75, 0.25, 0.5]], "relaxed_in": "r²SCAN", "before_relaxation": {"source": "a calculated one from the Open Quantum Materials Database", "space_group": "P4/nmm", "origin_choice": 2, "cell": {"a": 4.087, "c": 8.976}, "sites": [["Pu", "2c", 0.25, 0.25, 0.3658], ["Ag", "2a", 0.75, 0.25, 0], ["As", "2c", 0.25, 0.25, 0.8068], ["O", "2b", 0.75, 0.25, 0.5]]}}, "notes_on_the_results": {"notes": ["DFT reaches this structure both by itself and after a learned potential has taken the relaxation's first steps. No distortion of lower symmetry was looked for, except any that an order of spins or orbitals brings, so the crystal may be unstable against one.", "Through its 4 As and 4 O, Pu shares faces with 4 Pu, edges with 4 Pu and 4 Ag, and corners with 4 Pu and 8 Ag. Through its 4 As, Ag shares edges with 4 Pu and 4 Ag, and corners with 8 Pu and 4 Ag (Ag–As–Ag 94°).", "The formation energy is relative to distorted δ-Pu (not its usual form, antiferromagnetic in r²SCAN, unlike the real metal), fcc Ag, black As (not its usual form) and O₂ molecules.", "The magnetic order is undecided, since the lowest states are too close to rank with confidence.", "In its magnetic order, a distortion shifts atoms by up to 0.01 Å, which is averaged out in the structure that is given."]}, "run_times": {"relaxation_and_ground_state": ["The learned potential PET-OMat, first guess at the structure, which DFT may not use (8 atoms): 8 s on 4 vCPUs (AMD EPYC).", "r²SCAN single point, 8 runs (8 atoms, spin-polarised): from 25 s (64 k-points) to 92 s (600 k-points) on 4 vCPUs (Intel Xeon), summing to 6.8 min.", "r²SCAN single point, 10 runs (spin-polarised): from 27 s (16 atoms, 150 k-points, light settings) to 4.2 min (32 atoms, 96 k-points, light settings) on 16 vCPUs (Intel Xeon), summing to 22 min.", "r²SCAN relaxation, 4 runs (spin-polarised): from 1.9 min (8 atoms, 294 k-points, 7 steps) to 20 min (32 atoms, 192 k-points, 4 steps) on 16 vCPUs (Intel Xeon), summing to 48 min.", "r²SCAN relaxation (8 atoms, 100 k-points, spin-polarised, 6 steps): 2.0 min on 4 vCPUs (Intel Xeon).", "r²SCAN single point with band energies (32 atoms, 192 k-points, bands at 104 k-points, spin-polarised): 6.8 min on 16 vCPUs (Intel Xeon).", "r²SCAN single point with density of states (32 atoms, 32 k-points, 256-point k-mesh for the density of states, spin-polarised): 2.9 min on 16 vCPUs (Intel Xeon).", "r²SCAN+SOC single point with density of states (32 atoms, 32 k-points, 256-point k-mesh for the density of states): 78 min on 16 vCPUs (Intel Xeon).", "Together these used 43 vCPU-hours."]}}